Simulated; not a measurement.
{"formula": "Nb2Cr3Si", "space_group": "P6_3/mmc", "property": "optical response and colour of a metal", "method": {"name": "r²SCAN", "program": "dft", "known_error": "In our tests on 21 metals, its reflectance near 633 nm missed the measured one by 4 percentage points in the median, but by 19 to 28 in copper, TiN and AuAl₂, and in an earlier test by 38 in VN."}, "notes": ["The spectrum is that of independent particles, without local fields or spin–orbit coupling. The free electrons' damping isn't calculated, but taken as 0.1 eV. The transitions between bands are smeared by 0.1 eV, and their lifetimes, which would smooth peaks and dips, are left out.", "A reflectance is a flat surface's at normal incidence, and the colour is that of its mirror reflection in daylight. They and ε are means over polarisations. The film is free-standing and has that mean ε, and the sunlight is AM1.5G. The sphere is far smaller than the wavelength, and a value for a range is a mean over photon energy.", "The lowest plasmon is taken as the first energy at which ε₁ rises through zero with an ε₂ under 2, or under 5 if that zero is sharp. The strongest peak of energy loss can lie far higher. Over 8 eV ε₁ often grazes zero, so the plasmon can be many eV wide, and another zero could have counted. Its energy hasn't been tested against measurement.", "The remaining notes are on the crystal's structure and ground state.", "r²SCAN puts the magnetic metals Cr, Fe and Co too low in energy beside many of their compounds, so one that has been made can seem unstable, most of all where that element is among its competing phases."], "structure": {"cell": {"a": 4.83, "c": 8.124}, "sites": [["Nb", "4f", "1/3", "2/3", 0.0647], ["Cr", "6h", 0.8281, 0.6562, 0.25], ["Si", "2a", 0, 0, 0]], "relaxed_in": "r²SCAN", "starting_structure": "a calculated one from the Open Quantum Materials Database"}, "values": {"unscreened_plasma_energy_of_free_electrons_eV": 2.71, "polarisation_of_plasmon_and_onset": "none, as they are those of the mean ε", "lowest_plasmon_eV": 21.26, "interband_onset_eV": null, "reflectance_percent": {"450 nm": 59, "550 nm": 60, "633 nm": 62, "650 nm": 62}, "permittivity_at_633_nm": {"ε1": 1.6, "ε2": 35}, "interband_ε2": {"0.5 eV": 91, "0.75 eV": 56, "1 eV": 49, "1.25 eV": 56, "1.5 eV": 46, "2 eV": 35, "3 eV": 22, "5 eV": 12}, "colour_CIELAB": {"L*": 82, "a*": 0, "b*": 1, "C*": 1}, "sunlight_absorbed_by_an_opaque_piece_percent": 37, "daylight_through_a_10_nm_film_percent": 13, "width_of_hyperbolic_range_eV": 0.0, "absorption_of_a_small_sphere_in_water_um2_per_um3": {"400 to 700 nm": 9.6, "700 to 1350 nm": 2.8}, "mean_interband_ε2_from_800_to_2500_nm": 56}, "ground_state": {"method": "r²SCAN", "program": "dft", "energy_above_hull_meV_per_atom": 94, "magnetic_order": "none"}, "notes_on_the_results": {"notes": ["The free electrons' plasma energy is 2.71 eV (2.7 across c and 2.8 along c). The mean ε₁ first rises through zero at 0.23 eV, but with an ε₂ of 102 that is too damped to count as a plasmon. The lowest zero that is sharp, or has little loss, is the plasmon at 21.26 eV.", "Up to 8 eV, the mean ε₂ of the transitions between bands has a local peak of 94 at 0.5 eV. It is already over 1 at 0.3 eV, the lowest energy that is looked at, so no onset is given. A clear window, in which it stays under 1 just above the plasmon, is looked for only where the plasmon lies under 5 eV.", "At 633 nm, by axis, ε is 5.4 + 36i across c and −6.0 + 33i along c. Depending on the polarisation, it reflects 61% across c and 65% along c, a contrast of 4 points.", "The absorption of a small sphere of it in water has no strong, clear peak between 0.5 and 5 eV, but rises to 44 μm² per μm³ by 5 eV. The sphere's plasmon needs ε₁ near −3.5 and a small ε₂.", "From 1.57 eV to 2.48 eV, ε₁ is negative for one polarisation and positive for another, and that is the widest of several such stretches. But to count as hyperbolic it has to be larger in size than ε₂ in both, and no such range is 0.05 eV wide. Within that stretch it comes nearest at 1.84 eV, where ε is 7.4 + 36i across c and −7.8 + 38i along c."]}, "run_times": {"this_property": ["r²SCAN single point with independent-particle optics (12 atoms, 486 k-points, 176 bands, k·p interpolation between the k-points): 2.3 min on 4 vCPUs (AMD EPYC)."]}}